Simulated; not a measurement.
{"title": "SiCl₃* + H* → SiCl₂* + HCl(g), at the two atoms of one dimer (Ge–SiCl₃ and Ge–H) on otherwise H-covered Si(001)-2×1", "sort": "elimination from an adsorbed fragment", "process": "epitaxy on Si from the vapour, or its doping, pretreatment or contamination", "equation": "SiCl₃* + H* → SiCl₂* + HCl(g)", "surface": "H-covered Si(001)-2×1: rows of dimers, eight to a cell. Each dangling bond bears H, except at the reacting site. The site is the two atoms of one dimer (Ge and Ge), of which the first bears SiCl₃ and the second H. In the equation, * marks a group on the surface.", "series": [{"series": "elimination from an adsorbed fragment, as the reaction changes (crystal: Si; face: (001)-2×1; cover of the other sites: H; site: the two atoms of one dimer; site's atoms: Ge and Ge)", "what_changes": "the reaction", "here": "SiCl₃* + H* → SiCl₂* + HCl(g), at the two atoms of one dimer (Ge–SiCl₃ and Ge–H)"}, {"series": "elimination from an adsorbed fragment, as the site's atoms change (reaction: SiCl₃* + H* → SiCl₂* + HCl(g); crystal: Si; face: (001)-2×1; cover of the other sites: H; site: the two atoms of one dimer)", "what_changes": "the site's atoms", "here": "at the two atoms of one dimer (Ge–SiCl₃ and Ge–H)"}, {"series": "elimination from an adsorbed fragment, as the face changes (reaction: SiCl₃* + H* → SiCl₂* + HCl(g); crystal: Si; cover of the other sites: H; site's atoms: Ge and Ge)", "what_changes": "the face", "here": "(001)-2×1, at the two atoms of one dimer (Ge–SiCl₃ and Ge–H)"}, {"series": "elimination from an adsorbed fragment, as the site changes (reaction: SiCl₃* + H* → SiCl₂* + HCl(g); crystal: Si; face: (001)-2×1; cover of the other sites: H; site's atoms: Ge and Ge)", "what_changes": "the site", "here": "at the two atoms of one dimer (Ge–SiCl₃ and Ge–H)"}], "method": {"slab": "The slab has 7 atomic layers, and was built at the bulk's r²SCAN+rVV10 lattice constants. Its lowest two layers are held, as is the underside's ending of H. The top's reconstruction and cover were chosen, and weren't tested against others. For this record DFT relaxed all but the 64 held atoms of the slab's 163 (Ge₂Si₁₁₁H₄₇Cl₃), in a periodic cell of 15.37 by 15.37 Å at 90° (2.36 nm²) that is 25 Å high.", "dft": "Plane-wave PAW DFT in our DFT code, with a cutoff of 510 eV (around which the plane waves fade out), the single k-point (0.25, 0.25), Gaussian smearing of 0.02 eV and a dipole correction. Each gas is one molecule in a box, at the same cutoff. Structures were converged on r²SCAN+rVV10's own forces, to 0.03 eV/Å unless a doubt says otherwise, by our optimiser, in which a learned potential only chooses the next point. Each energy is then a single point with a search for lower electronic states, magnetic ones included. The values in HSE06-D3(BJ), rev-vdW-DF2, RPBE and ωB97M-V are such single points on r²SCAN+rVV10's structures, and not those methods' own minima or saddles. RPBE has no dispersion term, so can put a state that dispersion binds, as it does a large adsorbed molecule, far too high.", "search": "Paths were searched with the potential PET-MAD (PET-MAD-S 1.6, learned from r²SCAN without spin), with D3(BJ) added. From 6 choices of reacting atoms it relaxed 97 poses with the bonds half made, tried to climb from 5 of them to saddles, and drove the bonds from 10 other starts, and found 14 paths, repeats included. The choices were of these sorts: the group's Cl leaves with the other site's H; the group's Cl leaves with the other site's H, and its Si atom bonds to that site. 3 of the lowest paths were then tried in DFT. The record gives one that runs downhill from the gas if there is one, and otherwise the lowest, preferring those without side reactions. Each saddle has a negative curvature in DFT, and was followed down on both sides. A lower path, or another reaction altogether, may exist.", "clusters": "A value “on a cluster” is the slab's in ωB97M-V, plus the named method's less ωB97M-V's on H9Cl3Ge2Si3, which is cut from each structure around the reacting atoms, with H on its 8 cut bonds. A gas is its own cluster. Those runs are our DFT code's, all-electron and scalar-relativistic, with the functionals in x2c-TZVPPall with added diffuse functions, and with no counterpoise correction. CCSD(T) is on restricted Hartree–Fock orbitals, with a frozen core and frozen natural orbitals, in x2c-TZVPPall, and MP2 adds the step to x2c-QZVPPall with diffuse functions, without extrapolating. Whatever the cluster leaves out, such as most of a molecule's binding by dispersion, stays the hybrid's. As a test of the cut, the change from r²SCAN+rVV10 to ωB97M-V in the barrier differs by 0.07 eV between cluster and slab, or 2% of that value.", "zero_point_terms": "They are harmonic, from the vibrations of 9 atoms at and around the reacting bonds, with all the others held. Each is for r²SCAN+rVV10's own states, and needn't suit a method whose value is between others."}, "known_errors": ["This sort of step hasn't been checked against measurements. Where 17 of our saddles' energies from the gas were set against experiments, mostly for small molecules on silicon and metals, r²SCAN+rVV10 was off by 0.38 eV on average (70% of their mean size), and too low in 16. On the same structures the error was 0.30 eV (55%) in rev-vdW-DF2, 0.28 eV (51%) in RPBE.", "In 94 random steps of this kind, a second search with two to four times the tries found a path more than 0.1 eV lower, or one with no barrier, in 6, where barriers averaged 1.0 eV. Six slower ones hadn't ended, and neither search can find a mechanism that wasn't among its routes.", "On our structures, mostly of non-metals, VASP's single points repeated 133 of r²SCAN+rVV10's barriers to 0.008 eV on average (1% of their mean size), and 159 reaction energies to 0.012 eV (1%). A finer k-mesh moved such values by under 0.01 eV on average (under 1%), and by 0.17 eV at most.", "Energies are electronic ones, extrapolated to no smearing, with no zero-point, thermal or entropy terms and no spin–orbit coupling. They hold for this slab and coverage, and the slab's size wasn't varied for this case."], "reacting_bonds": {"site_and_mechanism": "the group's Cl leaves with the other site's H, and its Si atom bonds to that site", "bonds_to_form": ["Cl161–H159", "Si160–Ge12"], "bonds_to_break": ["Si160–Cl161", "Ge12–H159"]}, "outcome": "One saddle was found on the path.", "values": [{"quantity": "barrier", "definition": "The energy of the saddle less that of the surface before the step.", "eV": {"r²SCAN+rVV10": 2.89, "CCSD(T) on a cluster": 3.17, "HSE06-D3(BJ)": 2.85, "rev-vdW-DF2": 2.54, "RPBE": 2.37, "ωB97M-V": 3.16}, "agreement": "The slab's 4 methods with dispersion span 0.62 eV, or 21% of r²SCAN+rVV10's value.", "zero_point_term_to_add_eV": {"r²SCAN+rVV10": -0.06}}, {"quantity": "reverse barrier", "definition": "The energy of the saddle less that of the path's end.", "eV": {"r²SCAN+rVV10": 0.99, "CCSD(T) on a cluster": 1.2, "HSE06-D3(BJ)": 0.94, "rev-vdW-DF2": 0.79, "RPBE": 0.63, "ωB97M-V": 1.05}, "agreement": "The slab's 4 methods with dispersion span 0.26 eV, or 26% of r²SCAN+rVV10's value.", "zero_point_term_to_add_eV": {"r²SCAN+rVV10": -0.03}}, {"quantity": "reaction energy", "definition": "The energy of the products apart less that of the surface before the step. It's negative where the step releases energy. The surface after was relaxed from this path's end, and may not be in its lowest form.", "eV": {"r²SCAN+rVV10": 2.14, "CCSD(T) on a cluster": 2.2, "HSE06-D3(BJ)": 2.19, "rev-vdW-DF2": 1.98, "RPBE": 1.6, "ωB97M-V": 2.36}, "agreement": "The slab's 4 methods with dispersion agree on the sign, and span 0.38 eV, or 18% of r²SCAN+rVV10's value. RPBE, without dispersion, has the same sign as r²SCAN+rVV10.", "zero_point_term_to_add_eV": {"r²SCAN+rVV10": -0.06}}, {"quantity": "reaction energy before anything leaves", "definition": "The energy of the path's end less that of the surface before the step.", "eV": {"r²SCAN+rVV10": 1.9, "CCSD(T) on a cluster": 1.97, "HSE06-D3(BJ)": 1.91, "rev-vdW-DF2": 1.75, "RPBE": 1.73, "ωB97M-V": 2.12}, "agreement": "The slab's 4 methods with dispersion agree on the sign, and span 0.37 eV, or 19% of r²SCAN+rVV10's value. RPBE, without dispersion, has the same sign as r²SCAN+rVV10.", "zero_point_term_to_add_eV": {"r²SCAN+rVV10": -0.03}}, {"quantity": "desorption energy of what leaves", "definition": "The energy of the products apart less that of the path's end. It includes the surface's relaxation afterwards, and no barrier to it was searched for.", "eV": {"r²SCAN+rVV10": 0.24, "CCSD(T) on a cluster": 0.23, "HSE06-D3(BJ)": 0.28, "rev-vdW-DF2": 0.23, "RPBE": -0.13, "ωB97M-V": 0.24}, "agreement": "The slab's 4 methods with dispersion agree on the sign, and span 0.05 eV, or 21% of r²SCAN+rVV10's value. RPBE, without dispersion, has the opposite sign to r²SCAN+rVV10.", "zero_point_term_to_add_eV": {"r²SCAN+rVV10": -0.03}}], "rate_constants": {"about": "log₁₀ of rates in s⁻¹ over one saddle at one site, by harmonic transition-state theory. Each takes its method's energies, and r²SCAN+rVV10's quantum vibrations of the atoms that the zero-point terms cover, with those under 50 cm⁻¹ raised to that. The spread is that of the methods with dispersion. It isn't the whole error, since tunnelling, other paths, anharmonic motion and the other atoms' entropy are left out. None is given where a barrier is too low for the theory, or from a molecule that the method binds by under 3kT. They haven't been checked against measurements, and aren't rates of growth or etching.", "tables": [{"of": "From the surface before the step over the saddle.", "rates": [{"celsius": 400, "log10_per_second": {"r²SCAN+rVV10": -7.3, "CCSD(T) on a cluster": -9.4, "HSE06-D3(BJ)": -7.0, "rev-vdW-DF2": -4.7, "RPBE": -3.4, "ωB97M-V": -9.3}, "spread_in_decades": 4.7}, {"celsius": 600, "log10_per_second": {"r²SCAN+rVV10": -2.3, "CCSD(T) on a cluster": -3.9, "HSE06-D3(BJ)": -2.1, "rev-vdW-DF2": -0.3, "RPBE": 0.7, "ωB97M-V": -3.9}, "spread_in_decades": 3.6}, {"celsius": 800, "log10_per_second": {"r²SCAN+rVV10": 0.8, "CCSD(T) on a cluster": -0.5, "HSE06-D3(BJ)": 0.9, "rev-vdW-DF2": 2.4, "RPBE": 3.2, "ωB97M-V": -0.5}, "spread_in_decades": 2.9}, {"celsius": 1000, "log10_per_second": {"r²SCAN+rVV10": 2.9, "CCSD(T) on a cluster": 1.8, "HSE06-D3(BJ)": 3.0, "rev-vdW-DF2": 4.3, "RPBE": 5.0, "ωB97M-V": 1.8}, "spread_in_decades": 2.5}]}, {"of": "Backwards from the path's end over the saddle. The molecule can desorb instead, so this doesn't rank gases by how readily they react.", "rates": [{"celsius": 400, "log10_per_second": {"r²SCAN+rVV10": 4.9, "CCSD(T) on a cluster": 3.3, "HSE06-D3(BJ)": 5.3, "rev-vdW-DF2": 6.4, "RPBE": null, "ωB97M-V": 4.5}, "spread_in_decades": 3.1}, {"celsius": 600, "log10_per_second": {"r²SCAN+rVV10": null, "CCSD(T) on a cluster": null, "HSE06-D3(BJ)": 6.8, "rev-vdW-DF2": null, "RPBE": null, "ωB97M-V": null}}]}]}, "states": {"about": "All of these are r²SCAN+rVV10's, unless a key names another method. An atom's number is its place in the cell, and a bonded neighbour is any atom within about 1.3 times the sum of the covalent radii, which at a saddle can be a mere contact. Energies count from the surface before the step, with any arriving gas far away. An imaginary wavenumber is from DFT's curvature along a direction that the optimiser's model gave, so its size is a lower limit. Stiff vibrations are the harmonic ones above 1300 cm⁻¹, of the atoms around the reacting bonds alone. Bader's charges are left out where their basins were doubtful, and on a slab with covalent bonds between like atoms, where their signs can mislead. Löwdin's are on another scale, and are too positive by the electrons that their orbitals miss, as their mean shows. A slab's gap and edges are those of the whole thin slab at its k-points, surface states and underside included, so they aren't the material's own. Those points omit Γ, so they can overstate even the slab's gap, and serve only to compare states. Where a molecule has no bound empty level, its LUMO is a state of its box. The dipole is the whole cell's, and is positive where its positive end is on top.", "in_order": [{"state": "the surface before the step", "is": "a minimum", "energy_eV": 0.0, "lengths_Å": {"Cl161–H159": 5.61, "Si160–Ge12": 4.13, "Si160–Cl161": 2.05, "Ge12–H159": 1.53}, "stiff_vibrations_per_cm": [2073], "bonded_neighbours_Å": {"Ge12": "H159 1.53, Si28 2.39, Si24 2.39, Ge11 2.50", "H159": "Ge12 1.53", "Si160": "Cl162 2.05, Cl161 2.05, Cl163 2.05, Ge11 2.37", "Cl161": "Si160 2.05"}, "loewdin_charges_e": {"Ge12": 0.07, "H159": -0.01, "Si160": 0.94, "Cl161": -0.22, "mean of all atoms": 0.04}, "gap_eV": {"r²SCAN+rVV10": 1.99, "HSE06-D3(BJ)": 2.44}, "band_edges_from_the_vacuum_eV": {"r²SCAN+rVV10": {"highest_filled": -5.52, "lowest_empty": -3.53}, "HSE06-D3(BJ)": {"highest_filled": -5.78, "lowest_empty": -3.34}}, "dipole_e_Å": 0.01}, {"state": "the path's start", "is": "a minimum", "energy_eV": 0.01, "lengths_Å": {"Cl161–H159": 3.35, "Si160–Ge12": 4.0, "Si160–Cl161": 2.05, "Ge12–H159": 1.53}}, {"state": "the saddle", "is": "a saddle", "energy_eV": 2.89, "lengths_Å": {"Cl161–H159": 1.36, "Si160–Ge12": 3.32, "Si160–Cl161": 3.4, "Ge12–H159": 2.17}, "angles_deg": {"Si160–Cl161–H159": 65, "Ge12–H159–Cl161": 165, "Cl161–Si160–Ge12": 63, "H159–Ge12–Si160": 64}, "imaginary_wavenumber_per_cm": 65, "stiff_vibrations_per_cm": [1934], "bonded_neighbours_Å": {"Ge12": "Si24 2.44, Si28 2.44, Ge11 2.59", "H159": "Cl161 1.36", "Si160": "Cl163 2.02, Cl162 2.02, Ge11 2.32", "Cl161": "H159 1.36"}, "loewdin_charges_e": {"Ge12": -0.2, "H159": 0.2, "Si160": 0.84, "Cl161": -0.26, "mean of all atoms": 0.04}, "gap_eV": {"r²SCAN+rVV10": 1.44, "HSE06-D3(BJ)": 1.84}, "dipole_e_Å": 0.07}, {"state": "the path's end", "is": "a minimum", "energy_eV": 1.9, "lengths_Å": {"Cl161–H159": 1.3, "Si160–Ge12": 2.35, "Si160–Cl161": 4.22, "Ge12–H159": 2.6}, "stiff_vibrations_per_cm": [2642], "bonded_neighbours_Å": {"Ge12": "Si160 2.35, Si24 2.38, Si28 2.38, Ge11 2.70", "H159": "Cl161 1.30", "Si160": "Cl162 2.05, Cl163 2.05, Ge11 2.33, Ge12 2.35", "Cl161": "H159 1.30"}, "loewdin_charges_e": {"Ge12": -0.18, "H159": 0.23, "Si160": 0.75, "Cl161": -0.2, "mean of all atoms": 0.04}, "gap_eV": {"r²SCAN+rVV10": 1.91, "HSE06-D3(BJ)": 2.29}, "dipole_e_Å": -0.03}, {"state": "the surface after the step", "is": "a minimum", "lengths_Å": {"Si160–Ge12": 2.34}, "bonded_neighbours_Å": {"Ge12": "Si160 2.34, Si24 2.37, Si28 2.38, Ge11 2.71", "Si160": "Cl162 2.05, Cl163 2.05, Ge12 2.34, Ge11 2.34"}, "loewdin_charges_e": {"Ge12": -0.14, "Si160": 0.76, "mean of all atoms": 0.04}, "gap_eV": {"r²SCAN+rVV10": 1.83, "HSE06-D3(BJ)": 2.2}, "band_edges_from_the_vacuum_eV": {"r²SCAN+rVV10": {"highest_filled": -5.33, "lowest_empty": -3.5}, "HSE06-D3(BJ)": {"highest_filled": -5.51, "lowest_empty": -3.31}}, "dipole_e_Å": 0.06}, {"state": "the leaving gas", "is": "a molecule of HCl", "lengths_Å": {"Cl161–H159": 1.28}, "stiff_vibrations_per_cm": [2970], "bonded_neighbours_Å": {"H159": "Cl161 1.28", "Cl161": "H159 1.28"}, "loewdin_charges_e": {"H159": 0.28, "Cl161": -0.19, "mean of all atoms": 0.05}, "homo_lumo_gap_eV": {"r²SCAN+rVV10": 7.77, "HSE06-D3(BJ)": 8.29}}]}, "structures": {"about": "Positions in Å of the reacting groups and the atoms that hold them, with the vacuum along +z. The slab is periodic in its plane, so two bonded atoms may be printed a cell apart. The minima and saddles are r²SCAN+rVV10's.", "the path's start": "Ge11 8.38 7.70 15.01; Ge12 10.88 7.69 15.02; Si24 11.43 5.73 13.76; Si28 11.43 9.64 13.76; H159 11.41 7.69 16.46; Si160 7.53 8.00 17.19; Cl161 8.95 8.88 18.39; Cl162 5.92 9.28 17.15; Cl163 6.91 6.27 18.08", "the saddle": "Ge11 8.51 7.69 14.81; Ge12 11.06 7.68 15.29; Si24 11.42 5.79 13.80; Si28 11.41 9.58 13.79; H159 11.27 8.33 17.35; Si160 8.28 7.67 17.11; Cl161 11.10 8.91 18.57; Cl162 7.47 9.12 18.27; Cl163 8.73 6.05 18.24", "the path's end": "Ge11 8.24 7.69 14.97; Ge12 10.94 7.69 14.97; Si24 11.43 5.70 13.77; Si28 11.42 9.68 13.77; H159 12.45 8.72 16.81; Si160 9.57 7.69 16.89; Cl161 13.37 9.46 17.36; Cl162 9.57 9.37 18.06; Cl163 9.60 6.02 18.06"}, "run_times": ["relaxations with the learned potential PET-MAD and D3(BJ) (163 atoms): 63 s on 8 vCPUs (AMD EPYC).", "search for the step's paths with the learned potential PET-MAD and D3(BJ) (163 atoms): 2,547 s on 16 vCPUs (AMD EPYC).", "r²SCAN+rVV10 relaxation in our DFT code, with the learned potential PET-MAD choosing the steps, 2 runs (161 to 163 atoms): 63 to 77 s each on 16 vCPUs (AMD EPYC).", "r²SCAN+rVV10 single point in our DFT code, with a search for lower electronic states, 6 runs (161 to 163 atoms): 149 to 523 s each on 16 vCPUs (AMD EPYC, Intel Xeon).", "r²SCAN+rVV10 search for saddles and their ends in our DFT code, with the learned potential PET-MAD choosing the steps (163 atoms): 12,366 s on 16 vCPUs (AMD EPYC).", "r²SCAN+rVV10 relaxation of a molecule in our DFT code, with the learned potential PET-MAD choosing the steps (2 atoms): 28 s on 8 vCPUs (AMD EPYC).", "r²SCAN+rVV10 single point of a molecule in our DFT code, with a search for lower electronic states (2 atoms): 21 s on 8 vCPUs (AMD EPYC).", "rev-vdW-DF2 single point of a molecule in our DFT code, with a search for lower electronic states (2 atoms): 16 s on 8 vCPUs (AMD EPYC).", "RPBE single point of a molecule in our DFT code, with a search for lower electronic states (2 atoms): 12 s on 8 vCPUs (AMD EPYC).", "HSE06-D3(BJ) single point of a molecule in our DFT code, with a search for lower electronic states (2 atoms): 20 s on 8 vCPUs (AMD EPYC).", "ωB97M-V single point of a molecule in our DFT code, with a search for lower electronic states (2 atoms): 38 s on 8 vCPUs (AMD EPYC).", "rev-vdW-DF2 single point in our DFT code, with a search for lower electronic states (163 atoms): 108 s on 16 vCPUs (AMD EPYC).", "RPBE single point in our DFT code, with a search for lower electronic states (163 atoms): 54 s on 16 vCPUs (AMD EPYC).", "HSE06-D3(BJ) single point in our DFT code, with a search for lower electronic states (163 atoms): 21 s on one H200.", "ωB97M-V single point in our DFT code, with a search for lower electronic states (163 atoms): 71 s on one H200.", "rev-vdW-DF2 single points on 3 structures in our DFT code, with a search for lower electronic states (163 atoms): 280 s on 16 vCPUs (AMD EPYC).", "RPBE single points on 3 structures in our DFT code, with a search for lower electronic states (163 atoms): 275 s on 16 vCPUs (AMD EPYC).", "HSE06-D3(BJ) single points on 3 structures in our DFT code, with a search for lower electronic states (163 atoms): 64 s on one H200.", "ωB97M-V single points on 3 structures in our DFT code, with a search for lower electronic states (163 atoms): 204 s on one H200.", "r²SCAN+rVV10 force constants by finite differences in our DFT code, 4 runs (161 to 163 atoms): 607 to 953 s each on 16 vCPUs (AMD EPYC, Intel Xeon).", "r²SCAN+rVV10 force constants by finite differences in our DFT code (2 atoms): 40 s on 8 vCPUs (AMD EPYC).", "single points of a molecule or a capped cluster in HSE06-D3(BJ), ωB97M-V, r²SCAN+rVV10, in a triple-zeta basis, in our DFT code, 5 runs (2 to 17 atoms): 4 to 35 s each on 8 vCPUs (Intel Xeon).", "CCSD(T) of a molecule or a capped cluster in a triple-zeta basis, with MP2 in a quadruple-zeta one, in our DFT code, 3 runs (17 atoms): 43 to 135 s each on 32 vCPUs (AMD EPYC, Intel Xeon).", "CCSD(T) of a molecule or a capped cluster in a triple-zeta basis, with MP2 in a quadruple-zeta one, in our DFT code (15 atoms): 117 s on 16 vCPUs (AMD EPYC).", "CCSD(T) of a molecule or a capped cluster in a triple-zeta basis, with MP2 in a quadruple-zeta one, in our DFT code (2 atoms): 4 s on 8 vCPUs (Intel Xeon)."]}